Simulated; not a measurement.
{"formula": "CeThSn6", "space_group": "P4/mmm", "property": "Bader charges", "method": {"name": "r²SCAN, with Bader's analysis of the density", "program": "our DFT code", "known_error": "In our tests on over 100 crystals, our DFT code's and VASP's mean charges of an element differed by 0.01 e in the median, and by about 0.3 e at most, in perchlorates, where our DFT code's match a calculation with all the electrons."}, "notes": ["Sites are numbered by element in the order of the structure's list, and are given only where an element's atoms differ by 0.05 e or more.", "A Bader charge is not an oxidation state: in a salt it's usually smaller, and in an alloy it also counts how the atoms share the space.", "Our own script averages the atoms' charges, and gives any maximum of the density on a bond between two like atoms of a non-metal or metalloid to those atoms.", "Electrons between the atoms, as in an electride, count as an atom's unless the density has a maximum there.", "The values leave out spin–orbit coupling.", "The remaining notes are on the crystal's structure and ground state.", "r²SCAN leaves the 4f electron of trivalent Ce at the Fermi level, which can make an insulator a metal. A partly filled 4f shell has several states in r²SCAN, and a calculation can end in one that is up to 0.1 eV per atom above the lowest. r²SCAN puts grey tin, the reference for Sn, about 0.1 eV per atom too far below white tin, the metal (against the real difference in Mehl et al., arXiv:2010.07168). So a metal's formation energy can be about 0.1 eV too high for each Sn atom, as our fit to measured intermetallics also finds, with a wide scatter. That changes its energy above the hull only where elemental Sn is a competing phase.", "r²SCAN can give a metal moments that are too large, or that the real one lacks, and can choose the wrong order."], "structure": {"cell": {"a": 4.75, "c": 9.426}, "sites": [["Ce", "1a", 0, 0, 0], ["Th", "1b", 0, 0, 0.5], ["Sn", "1c", 0.5, 0.5, 0], ["Sn", "1d", 0.5, 0.5, 0.5], ["Sn", "4i", 0, 0.5, 0.2487]], "relaxed_in": "r²SCAN", "starting_structure": "a calculated one from the Alexandria database"}, "values": {"mean_charges_e": {"Ce": 1.31, "Th": 1.53, "Sn": -0.47}, "charges_of_unlike_sites_e": {"Sn1": -0.44, "Sn2": -0.52, "Sn3": -0.47}, "mean_basin_volumes_Å3": {"Ce": 21.9, "Th": 24.3, "Sn": 27.8}}, "ground_state": {"method": "r²SCAN", "program": "our DFT code", "energy_above_hull_meV_per_atom": 10, "magnetic_order": "antiferromagnetic"}, "run_times": {"this_property": ["Our DFT code, r²SCAN single point with Bader charges (32 atoms, 128 k-points, spin-polarised): 1.8 min on 16 vCPUs (AMD EPYC)."]}}